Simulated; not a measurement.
{"formula": "Ti3Cr3Si5", "space_group": "C2/m", "property": "a calculation that gave no result", "of": {"calculation": "small strains"}, "method": {"name": "small strains, for the crystal as relaxed in r²SCAN", "program": "The DFT code for the ground state"}, "notes": ["The remaining notes are on the crystal's structure and ground state.", "r²SCAN puts the magnetic metals Cr, Fe and Co too low in energy beside many of their compounds, so one that has been made can seem unstable, most of all where that element is among its competing phases.", "r²SCAN can give a metal moments that are too large, or that the real one lacks, and can choose the wrong order."], "caution": "The crystal's structure or ground state is in some doubt; see the notes after the results.", "structure": {"cell": {"a": 17.57, "b": 4.836, "c": 7.559, "beta": 115.09}, "sites": [["Ti", "4i", 0.0661, 0, 0.8117], ["Ti", "4i", 0.1413, 0, 0.249], ["Ti", "4i", 0.3577, 0, 0.9741], ["Cr", "4i", 0.4382, 0, 0.6836], ["Cr", "8j", 0.1908, 0.2472, 0.6898], ["Si", "4g", 0, 0.2564, 0], ["Si", "4i", 0.0662, 0, 0.477], ["Si", "4i", 0.2177, 0, 0.0127], ["Si", "4i", 0.2884, 0, 0.5828], ["Si", "4i", 0.4355, 0, 0.3564]], "relaxed_in": "r²SCAN", "starting_structure": "a calculated one from the Alexandria database"}, "ground_state": {"method": "r²SCAN", "program": "dft", "energy_above_hull_meV_per_atom": 19, "magnetic_order": "antiferromagnetic", "kind_of_order_is_decided_in_this_method": false}, "notes_on_the_results": {"notes": ["A strained cell's electrons did not reach self-consistency.", "The remaining notes are on the crystal's structure and ground state.", "The magnetic order is undecided, since the lowest states are too close to rank with confidence.", "In its magnetic order, a distortion shifts atoms by up to 0.01 Å, which is averaged out in the structure that is given."]}, "run_times": {"this_calculation": ["r²SCAN relaxation in a fixed cell for the elastic constants, 10 runs (22 atoms, 462 k-points, spin-polarised): from 4.2 min to 14 min (both of those: 7 steps) on 16 vCPUs (Intel Xeon), summing to 71 min.", "r²SCAN relaxation in a fixed cell for the elastic constants, with its SCF unconverged, 4 runs (22 atoms, 462 k-points, spin-polarised, 1 step): 62 min to 2.6 h each on 16 vCPUs (Intel Xeon), summing to 7.0 h.", "Together these used 131 vCPU-hours."]}}